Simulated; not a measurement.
{"material": "amorphous Hf₃₁Al₃₀La₂₀Ti₁₉ oxide", "family": "amorphous high-κ oxides", "design": {"base": "Hf", "second": "La", "second_percent": 20, "third": "Al", "third_percent": 30, "fourth": "Ti", "fourth_percent": 19, "nitrogen": 0}, "nominal_atomic_percent": {"Al": 10.91, "Hf": 11.27, "La": 7.27, "O": 63.64, "Ti": 6.91}, "method": "The learned potential PET-MAD-S 1.6 cooled 6 melts of about 100 atoms (starting temperature 3600 to 4300 K) at 79 to 96 K/ps, with its pressure corrected to DFT's, to 45% of their starting temperature, and then to 300 K in a few ps. r²SCAN+rVV10 then relaxed each glass's atoms and volume at 0 K. Springs kept the hot anions from pairing. So fast a quench leaves more disorder than a real glass has, and the composition may really crystallise or unmix. VASP then calculated the cells in r²SCAN+rVV10 at one k-point, without spin. A cell counts as relaxed if no force is over 0.15 eV/Å. A learned potential proposes how the ions follow a strain or a field, and directions in which it slides are pinned. That can leave one cell's modulus a fifth too high. The moduli are Voigt's averages, an upper bound. Neighbours are counted within 1.32 times the cation's usual distance to its three nearest anions, and their means are over the cations. The mean bond length averages each kind of bond's median. The formation energy is from the elements' crystals and molecules, whose runs had their own cutoff and k-meshes, with no correction. The electrons' responses are plain r²SCAN's. The spectrum is of independent electrons on a finer mesh, with the empty bands raised by HSE06's shift. Tauc's line is fitted where α is 30,000 to 200,000 per cm, and no gap is given where it ends well below the cells' lowest transitions. The index is at 633 nm, from ε∞ in a finite field, with that spectrum's dispersion.", "check_against_measurements": {"summary": "Against measurements on dense films and bulk glasses of oxides and oxynitrides, this method's mean error, and its root-mean-square error in a change, were: density 1% low and 5% (45 cases); Young's modulus 18% low and 21% (29 cases); index 1% high and 3% (34 cases); dielectric constant κ 3% low and 37% (76 cases); Tauc gap 13% low and 23% (31 cases, and 1 with no value). Over amorphous materials of all sorts, they were 1% high and 2% for 50 bond lengths, and 1% high and 13% for 53 coordination numbers. No formation energy or thermal conductivity was compared.", "properties": {"density": {"bar": "met", "least_change_taken_as_resolved": "12%"}, "Young's modulus": {"bar": "missed, with an error in a change of 21% (23% among films), against a bar of 11% and 64% for predicting no change", "least_change_taken_as_resolved": "26%"}, "refractive index": {"bar": "missed, with an error in a change of 4.1% among films, against a bar of 3.5% and 19% for predicting no change", "least_change_taken_as_resolved": "7%"}, "dielectric constant κ": {"bar": "missed, with an error in a change of 37% (45% among films), against a bar of 15% and 90% for predicting no change", "least_change_taken_as_resolved": "57%"}, "Tauc gap": {"bar": "missed, with an error in a change of 23%, against a bar of 9% and 39% for predicting no change", "least_change_taken_as_resolved": "26%"}, "mean bond length": {"bar": "missed, with an error in a change of 2.7% among films, against a bar of 2% and 22% for predicting no change", "least_change_taken_as_resolved": "4%"}, "mean coordination number": {"bar": "missed, with an error in a change of 13% (15% among films), against a bar of 10% and 69% for predicting no change", "least_change_taken_as_resolved": "17%"}}}, "density_g_per_cm3": {"mean": 6.062, "standard_error": 0.066, "cells": 6}, "youngs_modulus_gpa": {"mean": 121.768, "standard_error": 4.984, "cells": 6}, "refractive_index": {"mean": 2.009, "standard_error": 0.013, "cells": 4}, "static_dielectric_constant": {"mean": 17.271, "standard_error": 0.644, "cells": 4}, "tauc_gap_ev": {"mean": 4.711, "standard_error": 0.102, "cells": 4}, "mean_coordination": {"mean": 5.788, "standard_error": 0.083, "cells": 6}, "mean_bond_length_angstrom": {"mean": 2.108, "standard_error": 0.01, "cells": 6}, "formation_energy_ev_per_atom": {"mean": -3.533, "standard_error": 0.006, "cells": 6}, "reuss_lower_bound_on_youngs_modulus_gpa": 114.083, "neighbours": {"Al": {"O": {"number": 4.415, "median_distance_angstrom": 1.792}}, "Hf": {"O": {"number": 6.358, "median_distance_angstrom": 2.104}}, "La": {"O": {"number": 7.605, "median_distance_angstrom": 2.533}}, "O": {"Al": {"number": 0.755, "median_distance_angstrom": 1.792}, "Hf": {"number": 1.121, "median_distance_angstrom": 2.104}, "La": {"number": 0.861, "median_distance_angstrom": 2.533}, "Ti": {"number": 0.568, "median_distance_angstrom": 1.893}}, "Ti": {"O": {"number": 5.143, "median_distance_angstrom": 1.893}}}, "spectrum": {"note": "Near and below the gap it includes the defect states that so fast a quench leaves.", "photon_energy_ev": [3.7, 4.2, 4.7, 5.2, 5.7, 6.2, 6.7, 7.2, 7.7], "epsilon_2": [0.0, 0.0, 0.031, 0.314, 1.142, 1.888, 2.239, 2.997, 3.778]}, "notes_on_the_results": {"remarks": ["HSE06's highest filled and lowest empty levels at Γ, which may be a defect's, lie 4.46, 4.42, 4.38, 4.51 eV apart in the cells. It puts the six levels on each side of the gap 1.26 eV further apart, on average, than r²SCAN does.", "Tauc's line is fitted to the cells' mean r²SCAN spectrum of independent electrons, raised by that much, where α is 30,000 to 200,000 cm⁻¹. α first reaches 10,000 cm⁻¹ at 4.95 eV and 100,000 cm⁻¹ at 5.55 eV.", "The cells' own indices are 1.986, 1.998, 2.006, 2.044, and those cells' mean density is 6.095 g/cm³."]}, "run_times": ["melt and quench on the learned potential PET-MAD-S 1.6 (with VASP's single points, to correct its pressure), 6 runs (99 to 102 atoms): 4,678 to 15,203 s each on 4 vCPUs (AMD EPYC, Intel Xeon).", "r²SCAN+rVV10 relaxation in VASP, 6 runs (99 to 102 atoms): 921 to 4,287 s each on 16 vCPUs (AMD EPYC, Intel Xeon).", "r²SCAN response to a field in VASP, 4 runs (99 to 102 atoms): 1,393 to 4,029 s each on 16 vCPUs (AMD EPYC, Intel Xeon).", "r²SCAN+rVV10 force constants in VASP, 4 runs (99 to 102 atoms): 957 to 3,859 s each on 16 vCPUs (AMD EPYC, Intel Xeon).", "r²SCAN+rVV10 elastic constants in VASP, 6 runs (99 to 102 atoms): 1,382 to 5,071 s each on 16 vCPUs (AMD EPYC, Intel Xeon).", "HSE06 levels in VASP, 4 runs (99 to 102 atoms): 281 to 685 s each on 16 vCPUs (AMD EPYC, Intel Xeon).", "r²SCAN optical spectrum in VASP, 4 runs (99 to 102 atoms): 674 to 1,563 s each on 16 vCPUs (AMD EPYC, Intel Xeon)."]}